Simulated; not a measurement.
{"formula": "MgAl2(AsO4)2(OH)2·8H2O", "space_group": "P-1", "property": "electric field gradients and quadrupole couplings", "method": {"name": "r²SCAN", "program": "dft", "known_error": "In our tests on 74 crystals, 83 quadrupole couplings of various elements lay typically 10% from the measured ones, and within 25% four times in five, though small ones can be far off."}, "notes": ["The gradients are for atoms at rest. Vzz is the tensor's principal value of largest size. A coupling is the size of eQVzz/h, for the isotope's tabulated quadrupole moment Q (Stone, IAEA, INDC(NDS)-0833, 2021). A site's number counts its element's sites in the structure's order.", "Our tests had no ²H. Where water or a CH₃, NH₃ or NH₄ group turns, a measured coupling is an average, and can be far smaller.", "The remaining notes are on the crystal's structure and ground state.", "The gap in r²SCAN is typically 20 to 30% too narrow, by our tests."], "caution": "Some of these results are doubtful; see the notes after them.", "values": {"sites": {"Mg": {"Vzz_1e21_V_per_m2": 0.42, "asymmetry": 0.61, "isotope": "25Mg", "quadrupole_coupling_size_MHz": 2.04, "highest_NQR_line_MHz": 0.575}, "Al1": {"Vzz_1e21_V_per_m2": -1.22, "asymmetry": 0.6, "isotope": "27Al", "quadrupole_coupling_size_MHz": 4.31, "highest_NQR_line_MHz": 1.22}, "Al2": {"Vzz_1e21_V_per_m2": 2.26, "asymmetry": 0.8, "isotope": "27Al", "quadrupole_coupling_size_MHz": 8.02, "highest_NQR_line_MHz": 2.19}, "H1": {"Vzz_1e21_V_per_m2": 4.13, "asymmetry": 0.07, "isotope": "2H", "quadrupole_coupling_size_MHz": 0.286, "highest_NQR_line_MHz": 0.22}, "H2": {"Vzz_1e21_V_per_m2": 3.11, "asymmetry": 0.12, "isotope": "2H", "quadrupole_coupling_size_MHz": 0.215, "highest_NQR_line_MHz": 0.167}, "H3": {"Vzz_1e21_V_per_m2": 3.74, "asymmetry": 0.09, "isotope": "2H", "quadrupole_coupling_size_MHz": 0.259, "highest_NQR_line_MHz": 0.2}, "H4": {"Vzz_1e21_V_per_m2": 3.47, "asymmetry": 0.15, "isotope": "2H", "quadrupole_coupling_size_MHz": 0.239, "highest_NQR_line_MHz": 0.188}, "H5": {"Vzz_1e21_V_per_m2": 3.4, "asymmetry": 0.13, "isotope": "2H", "quadrupole_coupling_size_MHz": 0.235, "highest_NQR_line_MHz": 0.184}, "H6": {"Vzz_1e21_V_per_m2": 4.13, "asymmetry": 0.11, "isotope": "2H", "quadrupole_coupling_size_MHz": 0.286, "highest_NQR_line_MHz": 0.222}, "H7": {"Vzz_1e21_V_per_m2": 2.93, "asymmetry": 0.09, "isotope": "2H", "quadrupole_coupling_size_MHz": 0.202, "highest_NQR_line_MHz": 0.156}, "H8": {"Vzz_1e21_V_per_m2": 2.56, "asymmetry": 0.16, "isotope": "2H", "quadrupole_coupling_size_MHz": 0.177, "highest_NQR_line_MHz": 0.14}, "H9": {"Vzz_1e21_V_per_m2": 3.47, "asymmetry": 0.14, "isotope": "2H", "quadrupole_coupling_size_MHz": 0.24, "highest_NQR_line_MHz": 0.188}, "As": {"Vzz_1e21_V_per_m2": -2.57, "asymmetry": 0.24, "Vzz_axis": "towards a neighbouring O", "isotope": "75As", "quadrupole_coupling_size_MHz": 19.3, "highest_NQR_line_MHz": 9.76}, "O1": {"Vzz_1e21_V_per_m2": -12.7, "asymmetry": 0.93, "isotope": "17O", "quadrupole_coupling_size_MHz": 7.86, "highest_NQR_line_MHz": 2.1}, "O2": {"Vzz_1e21_V_per_m2": 12.7, "asymmetry": 0.1, "isotope": "17O", "quadrupole_coupling_size_MHz": 7.84, "highest_NQR_line_MHz": 2.35}, "O3": {"Vzz_1e21_V_per_m2": 13.2, "asymmetry": 0.39, "isotope": "17O", "quadrupole_coupling_size_MHz": 8.18, "highest_NQR_line_MHz": 2.39}, "O4": {"Vzz_1e21_V_per_m2": 13.1, "asymmetry": 0.27, "isotope": "17O", "quadrupole_coupling_size_MHz": 8.12, "highest_NQR_line_MHz": 2.4}, "O5": {"Vzz_1e21_V_per_m2": -15.1, "asymmetry": 0.74, "isotope": "17O", "quadrupole_coupling_size_MHz": 9.37, "highest_NQR_line_MHz": 2.59}, "O6": {"Vzz_1e21_V_per_m2": 13.0, "asymmetry": 0.38, "isotope": "17O", "quadrupole_coupling_size_MHz": 8.05, "highest_NQR_line_MHz": 2.35}, "O7": {"Vzz_1e21_V_per_m2": -13.7, "asymmetry": 0.75, "isotope": "17O", "quadrupole_coupling_size_MHz": 8.5, "highest_NQR_line_MHz": 2.34}, "O8": {"Vzz_1e21_V_per_m2": 11.0, "asymmetry": 0.87, "isotope": "17O", "quadrupole_coupling_size_MHz": 6.83, "highest_NQR_line_MHz": 1.84}, "O9": {"Vzz_1e21_V_per_m2": -10.7, "asymmetry": 0.78, "isotope": "17O", "quadrupole_coupling_size_MHz": 6.65, "highest_NQR_line_MHz": 1.82}}}, "structure": {"cell": {"a": 5.381, "b": 6.982, "c": 10.35, "alpha": 97.6, "beta": 101.93, "gamma": 110.14}, "sites": [["Mg", "1a", 0, 0, 0], ["Al", "1f", 0.5, 0, 0.5], ["Al", "1h", 0.5, 0.5, 0.5], ["H", "2i", 0.0628, 0.585, 0.2588], ["H", "2i", 0.0933, 0.6492, 0.8193], ["H", "2i", 0.183, 0.671, 0.5124], ["H", "2i", 0.1927, 0.3955, 0.9492], ["H", "2i", 0.3147, 0.9426, 0.2046], ["H", "2i", 0.3141, 0.4046, 0.1014], ["H", "2i", 0.3403, 0.5037, 0.722], ["H", "2i", 0.4158, 0.3127, 0.6751], ["H", "2i", 0.4743, 0.9974, 0.8804], ["As", "2i", 0.0169, 0.9268, 0.6664], ["O", "2i", 0.1055, 0.5103, 0.8069], ["O", "2i", 0.1033, 0.9052, 0.828], ["O", "2i", 0.1295, 0.3134, 0.4366], ["O", "2i", 0.1876, 0.9356, 0.3496], ["O", "2i", 0.2441, 0.3139, 0.0121], ["O", "2i", 0.3095, 0.061, 0.6272], ["O", "2i", 0.329, 0.9547, 0.113], ["O", "2i", 0.3731, 0.7157, 0.5085], ["O", "2i", 0.4808, 0.4686, 0.6866]], "relaxed_in": "r²SCAN", "starting_structure": "a measured one from the Crystallography Open Database"}, "ground_state": {"method": "r²SCAN", "program": "dft", "energy_above_hull_meV_per_atom": 0, "magnetic_order": "none"}, "notes_on_the_results": {"notes": ["By Löwdin's projections, As's p orbital along the axis of Vzz holds 0.67 electrons, and the two across it 0.66 each on average. These counts move charge from anions to cations, so they compare only between sites with like neighbours, and to about 0.03 electron. In our tests an imbalance of under 0.2 electron followed the gradient poorly.", "Where the asymmetry is near 1, Vzz's sign and axis say little."]}, "run_times": {"this_property": ["r²SCAN single point with electric field gradients (41 atoms, 126 k-points): 13 s on 16 vCPUs (AMD EPYC).", "r²SCAN single point (41 atoms, 126 k-points): 22 s on 16 vCPUs (AMD EPYC).", "Together these used 9.3 vCPU-minutes."]}}